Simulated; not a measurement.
{"formula": "CsAgBiBr6", "space_group": "C2", "property": "effective masses", "method": {"name": "r²SCAN+rVV10 without spin–orbit coupling or phonons, as the bare bands' conductivity masses, averaged over each edge's carriers at 300 K", "program": "The DFT code and BoltzTraP2 26.3.1"}, "notes": ["A carrier's mass is the harmonic mean over directions.", "The distance to the next band is the least at one k-point, among the states within 0.1 eV of the edge.", "Spin–orbit coupling on its heavy atoms can change the masses markedly.", "The moments are held in their order, which a real crystal may have lost at 300 K. Another order, even of nearly the same energy, can halve or double a heavy mass.", "Values are capped at 50 mₑ. A heavier mass is only rough, and the interpolation's noise can make it far too light.", "The remaining notes are on the crystal's structure and ground state.", "Without a U, the gap in r²SCAN+rVV10 of a compound with moments on an open d shell can be several times too narrow.", "r²SCAN+rVV10 can choose the wrong magnetic order, or give one to a crystal that really has none."], "caution": "Some of these results are doubtful; see the notes after them.", "values": {"electron_mass_mₑ": 15, "electron_masses_by_direction_mₑ": {"along b": 6.5, "along a": 27, "normal to the ab plane": "over 50"}, "electron_density_of_states_mass_mₑ": 9.8, "effective_density_of_conduction_states_at_300_K_per_cm3": 7.7e+20, "distance_to_the_next_conduction_band_of_its_spin_eV": 2.95, "hole_mass_mₑ": 10, "hole_masses_by_direction_mₑ": {"along b": 5.1, "at 7° from the normal to the bc plane": 13, "at 7° from c": 38}, "hole_density_of_states_mass_mₑ": 7.2, "effective_density_of_valence_states_at_300_K_per_cm3": 4.9e+20, "distance_to_the_next_valence_band_of_its_spin_eV": 0.22}, "structure": {"cell": {"a": 7.554, "b": 12.047, "c": 7.843, "beta": 94.76}, "sites": [["Cs", "2a", 0, 0, 0], ["Ag", "2b", 0, 0.3124, 0.5], ["Bi", "2b", 0, 0.657, 0.5], ["Br", "4c", 0.1185, 0.465, 0.7141], ["Br", "4c", 0.1866, 0.793, 0.7373], ["Br", "4c", 0.1828, 0.1625, 0.682]], "relaxed_in": "r²SCAN+rVV10", "starting_structure": "a calculated one from the Alexandria database"}, "ground_state": {"method": "r²SCAN+rVV10", "program": "dft", "energy_above_hull_meV_per_atom": 82, "magnetic_order": "antiferromagnetic"}, "notes_on_the_results": {"notes": ["Electrons: 6.53 mₑ along b, 27.1 along a and 170 normal to the ab plane, with a harmonic mean of 15.3. Their density-of-states mass, with all bands and valleys, is 9.84 mₑ. At the edge's own wavevector, the next band of its spin lies 3.16 eV higher. Among the states within 0.1 eV of the edge, that vertical distance falls to about 2.95 eV.", "The gap of these bands, 0.49 eV, is well under HSE06's, 1.22, so their edges may be other states than the real ones, or have other shapes.", "The magnetic cell is twice as large as the crystal's primitive cell. That folds the bands, so the next band can be the same one, brought from another wavevector."], "on_the_method": {"known_error": "We have no test on magnets or on bands as narrow as its electrons' and holes', whose masses depend strongly on the functional, and whose real carriers often hop as small polarons."}}, "run_times": {"this_property": ["r²SCAN+rVV10 single point with band energies, 4 runs (18 atoms, 72 k-points, spin-polarised): from 71 s (bands at 27 k-points) to 3.4 min (bands at 320 k-points) on 16 vCPUs, summing to 9.0 min.", "BoltzTraP2, band interpolation and Boltzmann transport (18 atoms, 12 bands, 145 irreducible k-points): 3 s on 4 vCPUs (Intel Xeon).", "Together these used 2.4 vCPU-hours."]}}